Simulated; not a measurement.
{"formula": "Pd6CuZn2", "space_group": "Fmmm", "property": "orbital make-up of the electronic states", "method": {"name": "r²SCAN, with Löwdin's projections of the states", "program": "our DFT code", "known_error": "In our tests on 61 crystals, our DFT code and VASP agreed within 0.05 eV on a centre and 1 point on a share nine times in ten, but another choice of orbitals often changes a share by 10 to 60% of itself, and typically moves a centre by 0.1 eV, or by 0.3 for an early metal's d and 0.7 for a metal's p."}, "notes": ["Our DFT code projects the states on free atoms' orbitals, made orthogonal by Löwdin's method, and our own script averages over energy, so counts and shares are approximate.", "A shell's centre is the mean energy of the middle 80% of its filled states, over all its element's atoms, and its marks are the means around their 10% and 90% points. Its count includes its share of the bonds, so a formally empty shell has one too.", "In our tests against measurement (in arXiv:1505.05245 and arXiv:2007.11150), r²SCAN put the d states of Zn and Cd 1.6 to 3.2 eV too high.", "Energies are from the Fermi level, and states are counted down to −12 eV, or −17 for Zn 3d. A shell may have gaps between its marks, so its centre is a mean and needn't be a level. Weight in a distant band can pull a mark far out, and the centre too.", "Densities of states are of both spins, and are converged to about 5%, except beside narrow peaks and in dips. Those at the Fermi level are averaged over about 0.1 eV, so beside a steep edge they take in its tail.", "The rest of the states lies in shells that aren't named, such as most elements' outer s, or in no orbital, as between the atoms. Most metals' empty p shells aren't projected on, so their neighbours' counts and shares take in part of that weight."], "values": {"filled_shells": {"Pd 4d": {"electrons_per_atom": 9.5, "centre_eV": -2.48, "lower_mark_eV": -4.5, "upper_mark_eV": -0.7}, "Cu 3d": {"electrons_per_atom": 9.8, "centre_eV": -2.15, "lower_mark_eV": -3.7, "upper_mark_eV": -0.9}, "Zn 3d": {"electrons_per_atom": 10.0, "centre_eV": -6.99, "lower_mark_eV": -7.2, "upper_mark_eV": -6.1}}, "states_at_the_fermi_level_per_eV_per_atom": 0.39, "mean_states_per_eV_per_atom_in_ranges_from_the_fermi_level": {"−1.5 to 0 eV": 1.55, "−0.3 to 0 eV": 0.64, "0 to 0.3 eV": 0.3, "0 to 1.5 eV": 0.27}, "shares_at_the_fermi_level_percent": {"Pd 4d": 65, "Cu 3d": 6, "the rest": 29}, "states_at_the_fermi_level_per_eV_per_atom_of_its_element": {"Pd 4d": 0.38, "Cu 3d": 0.21, "Zn 3d": 0.006}}, "structure": {"cell": {"a": 4.052, "b": 10.309, "c": 12.145}, "sites": [["Pd", "8h", 0, 0.3416, 0], ["Pd", "16m", 0, 0.1555, 0.1674], ["Cu", "4a", 0, 0, 0], ["Zn", "8i", 0, 0, 0.3373]], "relaxed_in": "r²SCAN", "starting_structure": "a calculated one from the Alexandria database"}, "ground_state": {"method": "r²SCAN", "program": "our DFT code", "energy_above_hull_meV_per_atom": 5, "magnetic_order": "none"}, "notes_on_the_results": {"notes": ["Within 1.5 eV of the Fermi level the density of states, per eV and atom and averaged over about 0.1 eV, is highest (2.33) at −1.45 eV. Within 1.5 eV of the Fermi level it is lowest (0.24) at +0.95 eV.", "The remaining notes are on the crystal's structure and ground state.", "The crystal lies 5 meV per atom above another structure of this formula, one from OQMD in space group P4_2/mnm."]}, "run_times": {"this_property": ["Our DFT code, r²SCAN single point with density of states (9 atoms, 10×10×10 k-mesh, 18×18×18 k-mesh for the density of states): 64 s on 16 vCPUs (AMD EPYC)."]}}